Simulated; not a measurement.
{"formula": "ZnWF6", "space_group": "R-3", "property": "surface energy and band edges", "of": {"face": "(1 0 -1 4)", "termination": "half a plane of F, with half a plane of F at 0.73 Å and ZnWF2 at 1.74 Å beneath it as cut"}, "method": {"name": "r²SCAN+U (U = 3 eV on W) on a slab", "program": "dft"}, "notes": ["Those differ slightly, which adds to the error of any difference between the runs, and can by itself fail a check.", "The cut isn't flat, but goes round some atoms.", "The cut breaks 10.5 Zn–F (2.02 Å) bonds per nm², for the two new faces together.", "In the slab, the orbitals that have a U started from the crystal's own filling. The free atoms were slightly shaken. The outer ions' other fillings weren't searched, and one may lie lower.", "The slab is bare and stoichiometric. A learned potential (PET-OMat) chose its cut and starting positions, from which r²SCAN+U relaxed it.", "The values leave out spin–orbit coupling.", "The remaining notes are on the crystal's structure and ground state.", "The gap in r²SCAN+U may be too narrow, but a U on Mo or W can also open a gap in a crystal that is really a metal.", "The magnetic orders were compared without spin–orbit coupling, which is strong on W, and can change which is lowest.", "r²SCAN+U can choose the wrong magnetic order, or give one to a crystal that really has none."], "caution": "Some of these results are doubtful; see the notes after them.", "values": {"surface_energy_J_per_m2": null, "ionisation_energy_eV": null, "electron_affinity_eV": null}, "structure": {"cell": {"a": 5.075, "c": 14.202}, "sites": [["Zn", "3a", 0, 0, 0], ["W", "3b", 0, 0, 0.5], ["F", "18f", 0.0069, 0.3712, 0.2503]], "relaxed_in": "r²SCAN+U (U = 3 eV on W)", "starting_structure": "a calculated one from the Materials Project", "slab": {"atoms": 32, "thickness_A": 11.0, "surface_cell": {"a": 5.08, "b": 7.53, "gamma": 90.0}}}, "ground_state": {"method": "r²SCAN+U", "program": "dft", "energy_above_hull_meV_per_atom": 0, "magnetic_order": "ferromagnetic", "kind_of_order_is_decided_in_this_method": false}, "notes_on_the_results": {"notes": ["The slab, or the cell that it's set against, may not have kept the crystal's state of spins and orbitals. So its figures are unreliable, and none is given as a value.", "The remaining notes are on the crystal's structure and ground state.", "The magnetic order is undecided, since the lowest states are too close to rank with confidence.", "The gap depends on the order: in r²SCAN+U and on the same k-points, another state, with opposed spins and no net moment, has a gap that is 0.05 eV wider."], "on_the_method": {"known_error": "None applies, since it gives no value."}}, "run_times": {"this_property": ["The learned potential PET-OMat, first guess at the structure, which DFT may not use (8 atoms): 13 s on 4 vCPUs (AMD EPYC).", "The learned potential PET-OMat, screening and relaxations of candidate slabs, 3 runs (at most 96 atoms): from 1.7 min (1 face) to 7.5 min (14 faces) on 16 vCPUs (AMD EPYC), summing to 12 min.", "r²SCAN+U relaxation in a fixed cell, 7 runs (spin-polarised): from 13 s (8 atoms, 112 k-points, 5 steps) to 1.9 min (40 atoms, 9 k-points, cell with vacuum, 9 steps) on 16 vCPUs, summing to 6.2 min.", "r²SCAN+U single point, 3 runs (8 atoms, spin-polarised): from 12 s (108 k-points) to 15 s (120 k-points) on 4 vCPUs (Intel Xeon), summing to 41 s.", "r²SCAN+U single point, 5 runs (spin-polarised, cell with vacuum): from 9 s (24 atoms, 9 k-points) to 34 s (40 atoms, 12 k-points) on 16 vCPUs (AMD EPYC), summing to 2.0 min.", "r²SCAN+U single point with band energies (40 atoms, 16 k-points, bands at 38 k-points, spin-polarised, cell with vacuum): 89 s on 16 vCPUs (AMD EPYC).", "r²SCAN+U single point with band energies (8 atoms, 4×4×4 k-mesh, bands at 1 k-point, spin-polarised): 9 s on 4 vCPUs (Intel Xeon).", "HSE06 single point with band energies (8 atoms, 4×4×4 k-mesh, bands at 1 k-point, spin-polarised): 18 s on 16 vCPUs (AMD EPYC).", "PBEsol+U single point, 2 runs (8 atoms, 25 k-points, spin-polarised): 5 s each on 4 vCPUs (AMD EPYC).", "PBEsol+U search for the lowest filling of the orbitals (8 atoms, 25 k-points, spin-polarised, light settings): 8 s on 4 vCPUs (AMD EPYC).", "HSE06 single point with band energies (8 atoms, 4×4×4 k-mesh, bands at 1 k-point, spin-polarised): 31 s on 16 vCPUs (AMD EPYC).", "HSE06 single point (24 atoms, 9 k-points, spin-polarised, cell with vacuum): 11 min on 16 vCPUs (AMD EPYC).", "Together these used 9.0 vCPU-hours.", "These runs were for 3 cuts of its faces together."]}}